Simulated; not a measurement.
{"formula": "Ca3GaAs3", "space_group": "Pnma", "property": "electronic permittivity and Born charges", "method": {"name": "HSE06 perturbation theory, with the ions held, on the structure from r²SCAN", "program": "dft", "known_error": "In our tests of HSE06 on 19 crystals without moments, the electronic permittivity was typically 2% from the measured one, and at worst 35% too low."}, "notes": ["The structure's stability wasn't tested in HSE06."], "caution": "Some of these results are doubtful; see the notes after them.", "structure": {"cell": {"a": 12.216, "b": 4.192, "c": 13.42}, "sites": [["Ca", "4c", 0.0647, 0.25, 0.1084], ["Ca", "4c", 0.2733, 0.25, 0.2847], ["Ca", "4c", 0.3526, 0.25, 0.9991], ["Ga", "4c", 0.0625, 0.25, 0.7025], ["As", "4c", 0.0421, 0.25, 0.3506], ["As", "4c", 0.1057, 0.25, 0.8864], ["As", "4c", 0.2483, 0.25, 0.6225]], "relaxed_in": "r²SCAN", "starting_structure": "a calculated one from the Materials Project"}, "values": {"electronic_permittivity": null, "refractive_index": null, "principal_refractive_indices": null, "birefringence": null, "reflectance_below_the_gap": null, "electronic_polarisability_Å3_per_formula_unit": null, "electronic_permittivity_tensor": null, "born_charges_e": null}, "ground_state": {"method": "r²SCAN", "program": "dft", "energy_above_hull_meV_per_atom": 0, "magnetic_order": "none"}, "notes_on_the_results": {"notes": ["Those differ slightly, which adds to the error of any difference between the runs, and can by itself fail a check.", "The numbers that follow are only as calculated, and are too unsure to count as results. The response to a field didn't converge with the k-points of our usual mesh, and no finer one was run.", "Electronic permittivity ε∞, with the ions held: 8.26 along a, 8.97 along b and 8.66 along c, with a mean of 8.63. Well below the gap and above the vibrations, the mean gives a refractive index of 2.937, and the birefringence is 0.120.", "Born charges in e, as means over directions, with their range over an element's sites: Ca +2.02 to +2.50, Ga +2.14, As −3.12 to −2.96.", "Where the gap without exact exchange is narrow or closed, as it is here, HSE06's electronic permittivity can be far off.", "The remaining notes are on the crystal's structure and ground state.", "At its size, the gap in r²SCAN is typically 20 to 40% too narrow, by our tests, and can be under half the real one."]}, "run_times": {"this_property": ["HSE06 single point (28 atoms, 12 k-points): 2.6 min on 16 vCPUs (Intel Xeon).", "HSE06 DFPT permittivity and Born charges with their ground state (28 atoms, 12 k-points): 66 min on 32 vCPUs (Intel Xeon).", "r²SCAN DFPT permittivity and Born charges with their ground state (28 atoms, 12 k-points): 7.0 min on 16 vCPUs (Intel Xeon).", "r²SCAN DFPT permittivity and Born charges with their ground state (28 atoms, 81 k-points, 216-point k-mesh for the density and further k-points of its own for the field's response): 4.3 min on 16 vCPUs (AMD EPYC).", "Together these used 39 vCPU-hours."]}}